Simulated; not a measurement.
{"formula": "Zr2NiRuBi2", "space_group": "I-42d", "property": "band gap under pressure", "method": {"name": "r²SCAN, from cells of slightly less and more volume with the shape and atoms relaxed, at 0 K", "program": "dft", "known_error": "In our tests of r²SCAN on nine mostly stiff crystals without moments, the gap's dE/d ln V was on average 1.0 eV from the measured one and its dE/dP 7 meV per GPa, though a soft crystal's error per GPa can be many times that."}, "notes": ["The slopes leave out spin–orbit coupling, which can change them.", "The remaining notes are on the crystal's structure and ground state.", "Without spin–orbit coupling, the gap in r²SCAN of a compound of Pb, Bi or Po can be far wider than the real one, as it is in PbTe and Bi₂Te₃."], "caution": "Some of these results are doubtful; see the notes after them.", "values": {"gap_slope_with_pressure_meV_per_GPa": -1.4, "gap_slope_with_log_volume_eV": 0.18, "least_direct_gap_slope_with_log_volume_eV": 0.19, "hydrostatic_bulk_modulus_GPa": 127}, "structure": {"cell": {"a": 6.333, "c": 12.638}, "sites": [["Zr", "8d", 0.2538, 0.25, 0.125], ["Ni", "4a", 0, 0, 0], ["Ru", "4b", 0, 0, 0.5], ["Bi", "8d", 0.7592, 0.25, 0.125]], "relaxed_in": "r²SCAN", "starting_structure": "a calculated one from the Open Quantum Materials Database"}, "ground_state": {"method": "r²SCAN", "program": "dft", "energy_above_hull_meV_per_atom": 0, "band_gap_eV": 0.54, "band_gap_with_spin_orbit_eV": 0.53, "magnetic_order": "none"}, "notes_on_the_results": {"notes": ["With 2% less and more volume (steps of 0.02 in ln V), and the shape and atoms relaxed, the pressure changes by +2.65 and −2.42 GPa, which is a bulk modulus of 127 GPa. Each 1% of volume changes a by 0.33% and c by 0.33%.", "The r²SCAN gap changes by −4 meV when squeezed and by +3 meV when stretched, so dE/d ln V is 0.18 eV and dE/dP is −1.4 meV per GPa.", "The least direct gap changes by −4 meV when squeezed and by +3 meV when stretched, so its dE/d ln V is 0.19 eV and its dE/dP is −1.5 meV per GPa.", "A slope of under 1 eV in the volume is within the method's error, so even its sign is unsure."]}, "run_times": {"this_property": ["r²SCAN relaxation in a fixed cell, 5 runs (12 atoms, 147 k-points): from 8 s (1 step) to 20 s (4 steps) on 16 vCPUs (AMD EPYC), summing to 77 s.", "r²SCAN single point with band energies, 3 runs (12 atoms, 5×5×5 k-mesh, bands at 33 k-points): 28 to 34 s each on 4 vCPUs (AMD EPYC), summing to 92 s.", "Together these used 27 vCPU-minutes."]}}